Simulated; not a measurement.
{"formula": "VMoO2", "space_group": "Pc", "property": "a calculation that gave no result", "of": {"calculation": "a core-hole calculation", "settings": {"element": "O", "functional": "hse06"}}, "method": {"name": "a core-hole calculation in HSE06, for the crystal as relaxed in r²SCAN+U (U = 1 eV on V and 2.7 eV on Mo)", "program": "our DFT code"}, "notes": ["The remaining notes are on the crystal's structure and ground state.", "In r²SCAN+U, our DFT code puts Mo₂O₃, of which our lists have no measured sample, 0.2 eV per Mo below a mixture of Mo and MoO₂, with the metal at its fitted energy. VASP, whose U acts on other orbitals, puts it 0.1 eV above. So the energy of a reaction in which trivalent Mo changes its valence is unsure by a few tenths of an eV per Mo, which can bear on the energy above the hull.", "The gap in r²SCAN+U may be too narrow, but a U on Mo or W can also open a gap in a crystal that is really a metal.", "r²SCAN+U can choose the wrong magnetic order, or give one to a crystal that really has none.", "With a U, an order of the d orbitals can distort a crystal far more than it really does."], "caution": "The crystal's structure or ground state is in some doubt; see the notes after the results.", "structure": {"cell": {"a": 6.547, "b": 3.053, "c": 5.258, "beta": 106.36}, "sites": [["V", "2a", 0, 0.2474, 0], ["Mo", "2a", 0.4992, 0.2992, 0.5022], ["O", "2a", 0.162, 0.2367, 0.3845], ["O", "2a", 0.837, 0.2738, 0.6134]], "relaxed_in": "r²SCAN+U (U = 1 eV on V and 2.7 eV on Mo)", "starting_structure": "a calculated one from the Alexandria database"}, "ground_state": {"method": "r²SCAN+U", "program": "our DFT code", "energy_above_hull_meV_per_atom": 243, "magnetic_order": "antiferromagnetic"}, "notes_on_the_results": {"notes": ["The supercell needed more memory than a run is given here.", "The remaining notes are on the crystal's structure and ground state.", "The crystal's relaxation began in space group R-3m with 4 atoms in the primitive cell, and didn't keep that symmetry.", "The lowest calculated mixture of competing phases rests on the fitted energy of Mo, with which that metal's compounds are usually off by 0.1 eV for each of its atoms, and seldom by over 0.3. Alloys and other metal-rich compounds of Mo are left out in r²SCAN+U, and one of them might lower the mixture.", "A U works against bonds between atoms of Mo or W, and favours moments in their place: in our tests with r²SCAN, it removed the pairs of MoO₂'s measured structure, and took the real La₂Mo₂O₇ from 9 to 67 meV per atom above the hull. Here such atoms have moments and lie near enough to bond, so those moments, the structure and any gap may be false, and the crystal may seem more stable than it is."]}, "run_times": {"this_calculation": ["Our DFT code, HSE06 single point (16 atoms, 48 k-points, spin-polarised): 18 min on 16 vCPUs (AMD EPYC).", "Our DFT code, PBEsol+U DFPT permittivity and Born charges with their ground state, unfinished (16 atoms, 160 k-points, spin-polarised): 5.0 h on 16 vCPUs (AMD EPYC).", "Our DFT code, HSE06 ΔSCF core-level binding energy from a ground state and a core-hole run, out of memory (96 atoms, 8 k-points, spin-polarised): 50 s on 32 vCPUs (AMD EPYC).", "Together these used 85 vCPU-hours."]}}